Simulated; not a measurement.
{"formula": "Sc2Zr2O7", "space_group": "C2/m", "property": "refractive index and optical absorption", "method": {"name": "r²SCAN by independent particles, moved to HSE06's gap, without excitons, local fields, phonons or spin–orbit coupling", "program": "dft", "known_error": "In our tests on 54 crystals with direct gaps over 1.2 eV, it missed the refractive index measured below the gap by 3% on average, while Abbe numbers were about a quarter too high, and absorption near the edge was often only half the measured."}, "notes": ["The remaining notes are on the crystal's structure and ground state.", "The gap in r²SCAN is typically 20 to 30% too narrow, by our tests."], "structure": {"cell": {"a": 6.707, "b": 8.922, "c": 5.479, "beta": 100.57}, "sites": [["Sc", "4g", 0, 0.3113, 0], ["Zr", "4i", 0.2578, 0, 0.3969], ["O", "2c", 0, 0, 0.5], ["O", "4i", 0.4442, 0, 0.7438], ["O", "8j", 0.2284, 0.1846, 0.1953]], "relaxed_in": "r²SCAN", "starting_structure": "a calculated one from the Alexandria database"}, "values": {"refractive_index_at_long_wavelengths": 1.91, "electronic_permittivity": 3.64, "refractive_index_at_589_nm": 1.94, "refractive_index_at_589_nm_by_polarisation": {"nearly perpendicular to the ab plane": 1.92, "along b": 1.94, "at 3° from a": 1.97}, "birefringence_at_long_wavelengths": 0.043, "birefringence_at_589_nm": 0.046, "abbe_number": 39, "onset_of_direct_absorption_at_1_per_μm_eV": 6.1, "onset_above_band_gap_eV": 0.15, "onset_of_direct_absorption_at_10_per_μm_eV": 6.3, "direct_absorption_at_589_nm_per_μm": 0, "efficiency_of_an_ideal_solar_cell_0.5_μm_thick_by_direct_absorption_percent": 0.0}, "ground_state": {"method": "r²SCAN", "program": "dft", "energy_above_hull_meV_per_atom": 178, "magnetic_order": "none"}, "notes_on_the_results": {"notes": ["Every transition is moved up by 1.08 eV, which makes the least direct gap 5.97 eV, as in HSE06. The band gap in HSE06 is 5.95 eV, and without phonons nothing is absorbed between the two.", "The transition across r²SCAN's least direct gap, at Γ, is weak: its Kane energy 2|p|²/m is 0.01 eV, as a mean over polarisations. The first transition at that point whose mean Kane energy is 1 eV or more lies 0.45 eV higher.", "Some polarisation reaches 1 per μm at 6.09 eV, and at 6.18 eV all of them do, a spread of 0.10 eV. The first polarisation lies along b and the last at 36° from a, 90° apart.", "Up to 13 eV, the mean ε₂, smoothed by 0.1 eV, has a peak of 6.7 at 9.6 eV.", "The onsets share the error of HSE06's gap. In our tests on crystals other than halides to which it gave 4 to 6 eV, HSE06 missed 14 measured band gaps by 0.4 eV on average, nearly always too narrow, and 28 edges of absorption by as much, either way."]}, "run_times": {"this_property": ["HSE06 single point with band energies (11 atoms, 36 k-points, bands at 7 k-points): 15 s on 16 vCPUs (AMD EPYC).", "r²SCAN single point with independent-particle optics, 2 runs (11 atoms, 5×5×5 k-mesh): 16 s (1 k-point for the optics, 42 empty bands) and 3.5 min (55 empty bands, k·p interpolation between the k-points) on 4 vCPUs (AMD EPYC).", "Together these used 19 vCPU-minutes."]}}